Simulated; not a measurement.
{"formula": "C6H10Cl2N2", "space_group": "P-1", "property": "relaxed structure and formation energy", "method": {"name": "r²SCAN+rVV10", "program": "dft", "known_error": "On molecular and organic crystals with hydrogen in our tests, none with a Hubbard U, it put 14 formation energies 0.1 eV per atom below their measured enthalpies, and made volumes 5% too small, on average. Its competing phases and elements may have used any of our builds. Put on one zero, their energies agreed within 0.13 meV per atom in nine of ten, but about one magnetic run in fifty ended in another state."}, "notes": ["The hull is built from a list of measured and predicted phases of these elements, in the same method. Most of those were relaxed by a learned potential and then loosely by DFT, which in a few left the potential's cell as it was.", "The formation energy leaves out zero-point energy, which matters with so much hydrogen, and in our tests those of compounds rich in N–H bonds lay 0.06 to 0.19 eV per atom below their measured enthalpies.", "The cohesive energy is relative to free atoms, and not to free molecules.", "An organic compound can lie far above the hull and still keep, since its bonds change only over high barriers.", "The groups are judged by their atoms' distances, and leave out bonds to metals.", "A label such as C1 counts that element's sites, in the structure's order.", "The formation energy is relative to graphite, H₂ molecules, N₂ molecules and Cl₂ molecules.", "In a crystal of molecules, the gap in r²SCAN+rVV10 was typically 35 to 45% narrower than by G₀W₀ in our tests."], "values": {"formation_energy_eV_per_atom": -0.289, "energy_above_hull_meV_per_atom": 167, "cohesive_energy_eV_per_atom": 4.38, "band_gap_eV": 3.17, "gap_is_direct": false, "least_direct_gap_eV": 3.21, "density_g_per_cm3": 1.53, "volume_Å3_per_atom": 9.8, "magnetic_order": "none", "covalent_groups_of_non_metals_per_formula_unit": {"C6H10N2": 1}, "dimensions_of_bonding": 0, "is_polar": false, "nearest_neighbours_Å": {"H–N": 1.04, "C–H": 1.08, "C–C": 1.38, "H–Cl": 2.06}, "neighbours": {"C1": "2 H at 1.09 and 1.10 Å (106° apart), 1 N at 1.48 Å and 1 C at 1.50 Å (N–C–C 114°)", "C2 and C5": "1 H at 1.08 Å and 2 C at 1.38 to 1.40 Å (C–C–C 119 to 120°)", "C3": "3 C (2 at 1.40 and 1 at 1.50 Å)", "C4 and C6": "1 H at 1.08 Å, 1 N at 1.34 Å and 1 C at 1.38 Å (N–C–C 120°)", "H1, H3, H5, H6, H7 and H9": "1 C at 1.08 to 1.10 Å", "H2, H4, H8 and H10": "1 N at 1.04 to 1.05 Å, facing 1 Cl at 2.06 to 2.21 Å (N–H···Cl 147 to 177°)", "N1": "3 H (2 at 1.04 and 1 at 1.05 Å) and 1 C at 1.48 Å", "N2": "1 H at 1.04 Å and 2 C at 1.34 Å (C–N–C 123°)", "Cl1": "1 H at 2.06 Å", "Cl2": "2 H at 2.10 and 2.16 Å (137° apart)"}, "lowest_mixture_of_other_formulas": [{"formula": "NH4Cl", "space_group": "P-43m", "share_of_atoms": 0.6, "formation_energy_eV_per_atom": -0.706, "structure_is_from": "the Materials Project"}, {"formula": "C", "share_of_atoms": 0.275}, {"formula": "CH4", "space_group": "I-43m", "share_of_atoms": 0.125, "formation_energy_eV_per_atom": -0.258, "structure_is_from": "the Materials Project"}], "energy_above_that_mixture_meV_per_atom": 167}, "measured": ["The calculation began from the structure of COD 2219765 (doi:10.1107/S1600536808034405).", "Measured: volume 10.32 Å³/atom (293 K, diffraction)."], "structure": {"cell": {"a": 7.02, "b": 7.266, "c": 8.76, "alpha": 79.04, "beta": 70.16, "gamma": 69.4}, "sites": [["C", "2i", 0.2007, 0.1285, 0.0816], ["C", "2i", 0.2323, 0.1002, 0.3672], ["C", "2i", 0.2363, 0.0141, 0.236], ["C", "2i", 0.2612, 0.9833, 0.5061], ["C", "2i", 0.2675, 0.8115, 0.2508], ["C", "2i", 0.2947, 0.7013, 0.3923], ["H", "2i", 0.0371, 0.1513, 0.0829], ["H", "2i", 0.1064, 0.4248, 0.1325], ["H", "2i", 0.2042, 0.2569, 0.3651], ["H", "2i", 0.2326, 0.3798, 0.9356], ["H", "2i", 0.2586, 0.0404, 0.6127], ["H", "2i", 0.2693, 0.7401, 0.1522], ["H", "2i", 0.3046, 0.0444, 0.9768], ["H", "2i", 0.3101, 0.709, 0.6226], ["H", "2i", 0.3156, 0.545, 0.4136], ["H", "2i", 0.3727, 0.3201, 0.0714], ["N", "2i", 0.2311, 0.3248, 0.0542], ["N", "2i", 0.2909, 0.7893, 0.5148], ["Cl", "2i", 0.1493, 0.3879, 0.7116], ["Cl", "2i", 0.3656, 0.7048, 0.8513]], "relaxed_in": "r²SCAN+rVV10", "before_relaxation": {"source": "a measured one from the Crystallography Open Database", "space_group": "P-1", "cell": {"a": 7.257, "b": 7.339, "c": 8.752, "alpha": 79.14, "beta": 70.94, "gamma": 70.19}, "sites": [["C", "2i", 0.1952, 0.1405, 0.0853], ["C", "2i", 0.2262, 0.1078, 0.3724], ["C", "2i", 0.2312, 0.0248, 0.24], ["C", "2i", 0.2579, 0.9903, 0.5094], ["C", "2i", 0.2648, 0.8257, 0.2523], ["C", "2i", 0.2943, 0.7148, 0.3919], ["H", "2i", 0.0573, 0.1607, 0.0874], ["H", "2i", 0.1281, 0.414, 0.1257], ["H", "2i", 0.2016, 0.24, 0.3706], ["H", "2i", 0.2289, 0.3817, 0.9571], ["H", "2i", 0.2574, 0.0387, 0.5991], ["H", "2i", 0.2675, 0.7646, 0.1682], ["H", "2i", 0.2845, 0.0635, 0.9972], ["H", "2i", 0.3035, 0.7317, 0.6008], ["H", "2i", 0.3176, 0.5838, 0.4061], ["H", "2i", 0.3484, 0.3243, 0.0726], ["N", "2i", 0.2303, 0.3322, 0.0578], ["N", "2i", 0.2899, 0.7999, 0.5155], ["Cl", "2i", 0.1488, 0.3964, 0.7119], ["Cl", "2i", 0.3698, 0.7092, 0.8509]]}}, "notes_on_the_results": {"notes": ["DFT reaches this structure both by itself and after a learned potential has taken the relaxation's first steps. No distortion of lower symmetry was looked for, except any that an order of spins or orbitals brings, so the crystal may be unstable against one.", "Its volume ends 5% smaller than in the measured structure from which it began. The calculation leaves out thermal and zero-point expansion.", "The strongest bonds, judged by their lengths, form separate C₆H₁₀N₂ groups and single Cl atoms, and the shortest contact between those is H–Cl at 2.06 Å. Between atoms other than H it is N–Cl at 3.08 Å.", "Another structure of this formula, a measured one (COD 7101077) in space group P-1 too, made of separate Cl and C₆H₁₀N₂ groups whose atoms are bonded differently, lies 20 meV per atom below the crystal. That structure has a formation energy of −0.309 eV per atom and 9.6 Å³ per atom, and is listed with 20 atoms in its primitive cell. On its own mesh of k-points, that structure's gap is 4.2 eV in r²SCAN+rVV10.", "The relaxed crystal is itself among the listed phases.", "No moments survive from a start with parallel spins.", "The band gap is indirect, from a point near k = (0, 0.25, −0.2) to the zone-boundary point k = (0, 0.5, 0.5). The least direct gap lies at a point near k = (−0.1, 0.39, 0.45). Here k is in the reciprocal axes of the conventional cell."]}, "run_times": {"relaxation_and_ground_state": ["The learned potential PET-MAD, first guess at the structure, which DFT may not use (40 atoms): 23 s on 4 vCPUs (Intel Xeon).", "r²SCAN+rVV10 single point, 2 runs (40 atoms, 36 k-points, spin-polarised): 13 s each on 16 vCPUs.", "r²SCAN+rVV10 relaxation, 5 runs (40 atoms): from 14 s (18 k-points, 8 steps) to 54 s (36 k-points, 13 steps) on 16 vCPUs (Intel Xeon), summing to 2.3 min.", "r²SCAN+rVV10 single point with band energies, 3 runs (40 atoms, 24 k-points): from 13 s (bands at 45 k-points) to 16 s (bands at 54 k-points) on 16 vCPUs (Intel Xeon), summing to 45 s.", "Together these used 58 vCPU-minutes."]}}